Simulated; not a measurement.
{"formula": "CsPrW2O8", "space_group": "C2/c", "property": "band gap", "method": {"name": "HSE06, without phonons or spin–orbit coupling, but for the values that name the coupling", "program": "our DFT code"}, "notes": ["HSE06's band edges were sought on its k-mesh, at points where the ground state's bands lie at or near their edges, and where its own levels pointed to a narrower gap. So a place that symmetry doesn't fix is usually taken from those bands, and is only rough.", "Real 4f levels can lie within the gap, and absorb light below it.", "Coordinates of k are in the reciprocal axes of the conventional cell.", "The remaining notes are on the crystal's structure and ground state.", "Pr is calculated as trivalent, with its 4f electrons held in the core, so their moment and levels are left out. Its PAW file is pslibrary's, regenerated with an added f projector that was set by agreement with VASP.", "Pr's filled 4f level can really lie above the anions' bands, and narrow the gap greatly. Pr₂O₃'s measured optical gap is 3.9 eV (quoted by Boust et al., arXiv:2110.00400), while in our test HSE06 gave 5.3 with Pr's 4f shell frozen.", "The ground state's values with spin–orbit coupling are our DFT code's without it, plus the changes that VASP finds in r²SCAN, since our DFT code can't add it with our PAW files that hold 4f electrons in the core."], "caution": "The crystal's structure or ground state is in some doubt; see the notes after the results.", "values": {"band_gap_eV": 5.24, "gap_type": "indirect, but nearly direct", "valence_top_at": "Γ", "conduction_bottom_at": "near k = (0, 0.49, 0)", "least_direct_gap_eV": 5.26, "least_direct_gap_at": "near k = (0, 0.27, 0)", "band_gap_with_spin_orbit_eV": 5.19, "least_direct_gap_with_spin_orbit_eV": 5.2}, "structure": {"cell": {"a": 10.906, "b": 10.855, "c": 7.741, "beta": 130.33}, "sites": [["Cs", "4e", 0, 0.1956, 0.25], ["Pr", "4e", 0, 0.7732, 0.25], ["W", "8f", 0.1895, 0.4974, 0.728], ["O", "8f", 0.0248, 0.3961, 0.975], ["O", "8f", 0.1374, 0.0733, 0.7006], ["O", "8f", 0.1835, 0.4344, 0.4302], ["O", "8f", 0.2343, 0.1554, 0.1409]], "relaxed_in": "r²SCAN", "starting_structure": "a calculated one from the Alexandria database"}, "ground_state": {"method": "r²SCAN", "program": "our DFT code", "energy_above_hull_meV_per_atom": 0, "band_gap_eV": 4.18, "band_gap_with_spin_orbit_eV": 4.13, "magnetic_order_without_4f_moments": "none"}, "notes_on_the_results": {"notes": ["At their nearest, the two edges' k-points lie 0.28 Å⁻¹ apart.", "The gap with spin–orbit coupling is HSE06's, less the 0.05 eV that the coupling takes from the gap in VASP's r²SCAN on this structure. That is only an estimate. The least direct gap with it is estimated in the same way. The coupling can't be added in our DFT code, since our PAW files with 4f electrons in the core are only scalar-relativistic.", "The remaining notes are on the crystal's structure and ground state.", "Learned potentials relaxed some other structures of this formula and put them higher, and DFT didn't calculate them, so one may still be lower."], "on_the_method": {"known_error": "In our tests on 35 oxides of early transition metals to which it gave over 4 eV, HSE06's gap was always wider than the measured one, mostly an edge of absorption, by 1.0 eV on average."}}, "run_times": {"this_property": ["Our DFT code, HSE06 single point with band energies (24 atoms, 16 k-points, bands at 4 k-points): 1.9 min on 16 vCPUs (Intel Xeon)."]}}